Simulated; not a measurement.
{"material": "amorphous Sn₇₉W₁₃Ga₈ oxide", "nominal_atomic_percent": {"Ga": 2.59, "O": 67.64, "Sn": 25.57, "W": 4.21}, "how_its_cells_were_made": "The learned potential PET-MAD-S 1.6 cooled 6 melts of about 100 atoms (starting temperature 3200 to 3700 K) at 70 to 81 K/ps, with its pressure corrected to DFT's, to 45% of their starting temperature, and then to 300 K in a few ps. VASP, in r²SCAN+rVV10 without spin, then relaxed each glass's atoms and volume at 0 K. Springs kept the hot anions from pairing. So fast a quench leaves more disorder than a real glass has, and the composition may really crystallise or unmix.", "cells": 6, "density": {"method": "The volume that VASP's r²SCAN+rVV10 gave after the learned potential's quench.", "known_error": "It was 4% from the measured density (root mean square) in 45 oxide glasses and dense films.", "g_per_cm3": 6.4}, "thermal_conductivity": {"method": "Calculated by the harmonic theory of Allen and Feldman, in r²SCAN+rVV10 without spin, by our plane-wave PAW DFT code. That relaxed each cell's atoms again at its volume, to 0.003 eV/Å, and found its force constants by perturbation theory, at 500 eV and Γ. They were interpolated to 4×4×4 wavevectors, with the long-ranged forces of the Born charges. A mode's diffusivity sums its couplings to the others by the heat flux, and we gave that sum's delta function a Gaussian's standard deviation of 1.1 meV, which is four spacings of the lower half of the modes. The modes have Bose–Einstein statistics, and the structure is frozen at every temperature. Anharmonicity, the long free paths of sound waves, any electrons' heat and a film's interfaces are left out.", "known_error": "It usually reads low, and it failed its check on films. For about 55 bulk oxide glasses at room temperature, it gave a median 0.8 of the measured value, and 0.65 to 1.1 for eight in ten. About a quarter of those were measured as diffusivities, which we multiplied by our own heat capacities. For 19 oxide and nitride films the median was 0.8 too, but that range was 0.5 to 1.6, and it predicted the changes between one laboratory's films no better than assuming none. In–Zn and In–Ga–Zn oxides read 0.45 to 0.75, and no oxide of Hf or Zr could be checked. Other temperatures are nearly unchecked, and the cold values can be much lower still, as Si₃N₄'s was at 100 K.", "numerical_tests": "In tests on three to fourteen oxide cells each, other k-points, a higher cutoff or HSE06 moved the value at 300 K by under 2%. Twice the atoms moved Al₂O₃'s by 2%, and SiO₂'s by −1 ± 8%. VASP's force constants, with our own sum, agreed within 3% in two cells.", "cautions": ["Some of these results are doubtful; see the notes after them."], "at_300_k_w_per_m_k": 0.72, "its_standard_error_over_the_cells": 0.009, "by_cell_at_300_k_w_per_m_k": {"1": 0.689, "2": 0.707, "3": 0.709, "4": 0.725, "5": 0.743, "6": 0.745}, "thermal_diffusivity_at_300_k_mm2_per_s": 0.307, "by_temperature_w_per_m_k": {"100 K": 0.399, "150 K": 0.526, "200 K": 0.614, "250 K": 0.676, "300 K": 0.72, "400 K": 0.775, "500 K": 0.806, "600 K": 0.825}, "notes_on_the_results": {"cautions": ["In cells 2 and 5, some interpolated modes away from Γ are imaginary, and are left out.", "In cell 5, halving or doubling the Gaussian changes the value at 100 K by 11%."]}}, "minimum_thermal_conductivity": {"method": "Cahill and Pohl's formula, for comparison, with the speeds of sound from Voigt's averages of VASP's r²SCAN+rVV10 elastic constants. For those a learned potential proposed how the ions follow a strain.", "known_error": "For about 75 oxides and nitrides, the value at 300 K was a median 1.0 times the measured one, and 0.7 to 1.6 for eight in ten. Such cells' Young's moduli average about a fifth under the measured ones, so the speeds are probably a tenth low.", "longitudinal_and_transverse_speeds_km_per_s": [4.77, 2.51], "at_300_k_w_per_m_k": 0.88, "at_high_temperature_w_per_m_k": 0.98}, "thermodynamics": {"method": "Our harmonic sums over the same r²SCAN+rVV10 modes of our DFT code, at constant volume.", "known_error": "They weren't checked against measurements. They leave out anharmonicity, expansion, the glass transition and the configurational entropy.", "heat_capacity_j_per_g_k": {"100 K": 0.156, "150 K": 0.23, "200 K": 0.289, "250 K": 0.333, "300 K": 0.366, "400 K": 0.41, "500 K": 0.435, "600 K": 0.451}, "vibrational_entropy_at_300_k_j_per_k_and_mole_of_atoms": 19.9, "zero_point_energy_mev_per_atom": 70.3}, "vibrations": {"method": "Our sums over the same harmonic r²SCAN+rVV10 modes and Allen–Feldman diffusivities of our DFT code, with the cells pooled. A participation ratio is 1 where all atoms share a mode's energy equally.", "known_error": "They weren't checked against measurements. In four cells of various glasses, VASP's wavenumbers agreed within about 5 cm⁻¹ (root mean square). So small a cell describes the lowest band poorly, and overstates a localised mode's participation ratio.", "columns": ["per cent of the modes", "their mean diffusivity in mm²/s", "per cent of the conductivity at 300 K", "their mean participation ratio at Γ", "per cent of the infrared intensity at Γ, by the Born charges of every cell"], "by_wavenumber_per_cm": {"0 to 100": [9.2, 0.576, 23.0, 0.26, 1.0], "100 to 200": [19.4, 0.387, 31.5, 0.35, 5.0], "200 to 300": [17.2, 0.281, 18.9, 0.39, 12.7], "300 to 400": [12.1, 0.195, 8.2, 0.3, 14.0], "400 to 500": [11.8, 0.205, 7.3, 0.24, 18.1], "500 to 600": [10.1, 0.231, 5.9, 0.22, 18.0], "600 to 700": [8.1, 0.173, 2.9, 0.16, 11.3], "700 to 800": [7.1, 0.137, 1.6, 0.12, 10.1], "800 to 900": [3.5, 0.162, 0.7, 0.07, 7.9], "900 to 1000": [1.3, 0.024, 0.0, 0.04, 1.6], "1000 to 1100": [0.2, 0.006, 0.0, 0.02, 0.2]}}, "dielectric_response": {"method": "Perturbation theory in r²SCAN+rVV10 by our DFT code, on a shifted 2×2×2 mesh, with the ions' part from the harmonic modes at Γ. One soft mode can dominate that part in a cell, so these are medians over every cell.", "known_error": "These weren't themselves checked against measurements. In 356 oxide cells both constants were a median 2% above those of a method in VASP, whose static constant erred by about 25% against measured oxides. That one was 1.6 to 1.8 times too high for five of nine films with much La or Zr, and only 0.4 to 0.6 of the four highest measured constants, those of Nb₂O₅, SrTa₂O₆, LaLuO₃ and a bismuth borate.", "electronic_dielectric_constant": 4.12, "static_dielectric_constant": 13.7, "mean_born_charges_e": {"Ga": 3.21, "O": -2.04, "Sn": 4.17, "W": 5.53}}, "run_times": ["r²SCAN+rVV10 relaxation, perturbation theory with a field and Allen–Feldman sums in our DFT code, 6 runs (99 to 101 atoms): 606 to 855 s each on 16 vCPUs (AMD EPYC)."]}